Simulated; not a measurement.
{"film": "amorphous In–Ga–Zn oxide (In:Ga:Zn = 5:1:3)", "defect": "one H in an oxygen vacancy", "series": "Single H atoms in oxygen vacancies in amorphous In–Ga–Zn oxide (In:Ga:Zn = 5:1:3), from site to site", "method": "Plane-wave PAW DFT in our DFT code, at the one k-point (¼, ¼, ¼) and at the film's own fixed lattice. r²SCAN found the structures, with the middle of a smooth cutoff at 330 eV in the searches and then at 540 eV. HSE06, DD-PBE0 and HISS are single points at those structures, at 510 eV. DD-PBE0 has 1/ε∞ = 0.255 of exact exchange, by the film's calculated ε∞, and HISS is a double range-separated hybrid. An even number of electrons was relaxed without spin, and then tested for a lower magnetic state in r²SCAN, but in the hybrids only at saddles with a narrow gap. \"HSE06, relaxed\" is no single point, but has each structure converged again in HSE06. At each charge DFT relaxed starting structures about the site, and for a full shell that stayed there a learned potential proposed more. The lowest form at the site was taken, which needn't be the lowest in the cell. Where hops were searched, it then settled, step by step, into any lower minimum that it reaches with its electrons kept, either over less than 0.2 eV or, if that minimum is no hop away, by a way no higher than its lowest hop. Values are for the settled form unless they say otherwise. Only forms with the H on metal were searched, and a hydroxyl beside trapped electrons may lie lower. Further electrons count as the defect's if a metal within 4.2 Å of the H has a good share of them, so their trap may be a new bond beside it. Some starts at −1 moved metals or an O by 1 to 3 Å to make room for one, and how fast such a form arises is unknown. The learned potential followed up only the first round of those starts, and only where that gave a new or lower form. A formation energy has the Fermi level at the conduction edge, counts O from ½O₂ and H from ½H₂ at rest, and has Kumagai and Oba's correction for a charge's images. A level (q/q′) is the Fermi level at which those charges tie. Levels are counted from the same method's conduction edge in the perfect cell, with its atoms at rest, so a negative one is in the gap and a positive one in the band. That edge is at Γ, from a 2×2×2 mesh. Electrons that spread over more than a quarter of the atoms are the band's, and give no value. Atoms' shares and charges, lengths and harmonic wavenumbers are r²SCAN's. A free energy adds the ideal gas and three modes for each atom that comes or goes, and no other change in the film's vibrations or edges. To see whether the glass itself had relaxed, each full shell's form was undone, with any missing O put back in the best of up to 25 holes. A form one hop away wasn't, and may include such a gain. It's the end of one of the lowest few hops, and others may end lower. In, Ga and Zn count as bonded to O within 2.65, 2.35 and 2.5 Å, and to H within 2.45, 2.2 and 2.25. A bond to O is broken or made if it passes that by 0.15 Å on both sides. Coordinates are in Å from the O, the vacant site, the H or the middle of two H.", "film's_making": "The film is modelled by 6 cubic, periodic and stoichiometric cells of 168 atoms, with no surface and no hydrogen of their own. A learned potential cooled each from a melt, at 10 K/ps from 1,900 to 700 K, at no pressure. 2 more of this film's cells were dropped for beginning to crystallise. r²SCAN relaxed the cells to zero pressure, though a cube keeps a shear stress of about 1 GPa, and aged them: it put a vacancy (neutral, and +2) or a proton at each O, or a hydride beside each metal atom, relaxed, undid that and relaxed again, and kept any form that was over 0.04 eV lower with no O–O or metal–metal bond. A wider search can still find lower ones. A sputtered or ALD film isn't made so, and its structure may differ.", "known_errors": "At 34 sites r²SCAN's search was repeated with twice the effort and another seed. Of their 60 forms, 49 kept their energy within 0.05 eV. Seven came out lower, by up to 0.4 eV (about 30% of r²SCAN's gap), and four higher, by up to 0.75. Forms in five compositions were relaxed again in cells eight times as large, in r²SCAN at the lower cutoff and with no new search. Some bare vacancies then gave their electrons to the band, and fell by 0.4 to 1.5 eV (30% of r²SCAN's gap or more), so the small cell can hold forms that a film wouldn't. They were all three neutral ones whose filled level lay within 0.3 eV of the conduction edge, three of 13 from there to 0.7, and seven of nine at +1 within 0.6, but none of 13 deeper forms. With electrons kept at the defect, 39 levels moved by 0.05 eV (root mean square; 4% of that gap), and 81 formation energies by 0.06, but 20 others, in which more than five atoms move over 0.5 Å, by 0.18 (15%). At the same structures, 16 r²SCAN levels differed in VASP by 0.04 eV, and 40 formation energies by 0.07 (root mean squares; 3 and 5% of the gap). From each method's conduction edge, 29 levels lay on average 0.57 eV higher in r²SCAN than in the RPA with G₀W₀'s edge, and 0.40 higher in HSE06 (19 and 14% of G₀W₀'s gap). DD-PBE0's and HISS's differed from the RPA's by 2 and 5% of it (root mean squares), though their gaps are 17% wider. Those tests were made before starts that rearrange the film were added at −1. With about twice the starts, that form's energy then stayed within 0.05 eV at 11 of 16 sites, fell at two, by up to 0.7 eV (about half of r²SCAN's gap), and rose at three, by up to 0.5. In cells eight times as large, 20 forms with two electrons trapped beside one H were relaxed again too. Five of the nine whose filled level lay over r²SCAN's conduction edge or within 0.3 eV of it gave them to the band, but none of 11 deeper ones. With their electrons kept, their levels moved by 0.05 eV (root mean square; 3% of r²SCAN's gap). ", "lab_check": "We found no measured thermodynamic level or formation energy of this defect in an amorphous film, so those and their trends with composition are unchecked. In crystalline ZnO, r²SCAN makes H on an O site a shallow donor, as is observed. Five of hydrogen's harmonic wavenumbers in crystalline ZnO and In₂O₃ were 5.3% from measured ones in r²SCAN (root mean square, with the stretches' anharmonicity taken out), which just misses our bar of 5%. This defect's two were 8% low and 5% high. HSE06's gap of amorphous InGaZnO₄ is 21% under measured ones, and DD-PBE0's and HISS's are 8 to 9% over.", "cell": {"atoms": "In40 Ga8 Zn24 O96", "side_Å": 12.97, "film's_density_g/cm³": 6.31}, "site": "cell 2, site 94 (In3Zn), an O that was chosen at random, apart from its cell's others", "that_O_in_the_perfect_film": {"its_metals_(and_how_many_O_each_has)": "In at 2.07 Å (6 O), Zn at 2.15 Å (5 O), In at 2.23 Å (6 O), In at 2.34 Å (6 O)", "Bader_charge_e": -1.27, "electron's_potential_energy_over_the_mean_at_O_eV": 0.31, "atoms_within_3.5_Å_xyz": "O 0.00 0.00 0.00; In 0.97 -1.82 -0.21; Zn -0.42 -0.35 2.08; In -0.07 1.34 -1.79; In -2.29 -0.45 0.07; O -2.13 1.41 -0.95; O -1.52 -2.33 -0.78; O 0.85 -1.91 2.00; O -2.19 1.00 1.77; O -0.81 -0.33 -2.96; O -2.07 -1.64 1.95; O 0.80 3.15 -0.96"}, "cell's_gap_eV": {"r²SCAN": 1.18, "HSE06": 2.23, "DD-PBE0": 2.97, "HISS": 3.12, "HSE06, relaxed": 2.28}, "calculated_static_permittivity_in_the_correction": 14.3, "charges": [{"charge": "+1", "starting_structures": "28", "hydrogen_is": "H on metal", "hydrogen": [{"nearest_O_Å": 2.835, "its_metals": "In at 1.85 Å (5 O), In at 2.05 Å (5 O)", "Bader_charge_e": -0.43}], "from_the_chosen_site_Å": 0.88, "film's_change": {"furthest_move": "Zn by 0.84 Å", "move_over_0.5_Å": "2 Zn and 2 O", "bonds_broken": "2 In–O and 1 Zn–O", "bonds_made": "2 Zn–O"}, "atoms_within_3.5_Å_xyz": "H 0.00 0.00 0.00; In 0.19 -1.80 0.37; In -0.65 1.31 -1.43; O -2.54 1.21 -0.33; O -1.44 -0.43 -2.49; O -2.10 -2.15 -0.04; O 2.83 0.96 -0.52; O 2.39 -1.72 0.76; O 0.16 3.10 -0.34; O 0.10 -2.55 -1.80; O -0.01 -1.85 2.59; In -3.11 -0.47 0.86; O 1.01 1.58 -2.73", "H's_wavenumbers_cm⁻¹": [1401, 754, 572], "formation_energy_eV": {"r²SCAN": 2.26, "HSE06": 2.26, "DD-PBE0": 2.59, "HISS": 2.92}, "of_which_the_images'_correction_in_r²SCAN_eV": 0.07, "a_lower_form_one_hop_away": {"hop": "from H on metal to a hydroxyl", "barrier_in_r²SCAN_eV": 1.27, "formation_energy_eV": {"r²SCAN": 2.2, "HSE06": 2.0, "DD-PBE0": 2.33, "HISS": 2.67, "HSE06, relaxed": 2.02}}, "to_add_for_a_free_energy_eV": {"note": "Those two gases can't be in equilibrium together. In H₂, water sets a far lower potential for O, which wasn't calculated."}}, {"charge": "0", "starting_structures": "8, of which 6 gave electrons to the conduction band", "hydrogen_is": "H on metal", "hydrogen": [{"nearest_O_Å": 2.803, "its_metals": "In at 1.79 Å (4 O), In at 2.14 Å (5 O)", "Bader_charge_e": -0.38}], "trapped_electrons": {"of_the_highest_filled_level": "In with 4 O has 23% (and gains 0.46 e), Zn with 3 O has 9% (and gains 0.12 e)", "closest_of_those_metals": "In–Zn at 2.93 Å, against 3.05 in the perfect film"}, "from_the_chosen_site_Å": 1.09, "film's_change": {"furthest_move": "O by 3.32 Å", "move_over_0.5_Å": "8 O, 2 Zn, 3 In and 1 Ga", "bonds_broken": "9 In–O and 4 Zn–O", "bonds_made": "7 In–O and 4 Zn–O"}, "trapped_electrons'_Kohn–Sham_level_eV": {"r²SCAN": -0.35, "HSE06": -0.93, "DD-PBE0": -1.62, "HISS": -1.52, "HSE06, relaxed": -0.88}, "formation_energy_eV": {"r²SCAN": 4.73, "HSE06": 4.71, "DD-PBE0": 4.74, "HISS": 5.26, "HSE06, relaxed": 4.69}}, {"charge": "−1", "starting_structures": "119, of which 86 gave electrons to the conduction band and 5 trapped their charge elsewhere in the film", "hydrogen_is": "H on metal", "hydrogen": [{"nearest_O_Å": 2.478, "its_metals": "Zn at 1.74 Å (3 O), In at 1.95 Å (5 O)", "Bader_charge_e": -0.44}], "trapped_electrons": {"of_the_highest_filled_level": "In with 5 O has 19% (and gains 0.58 e), In with 4 O has 18% (and gains 0.54 e)", "closest_of_those_metals": "In–In at 2.94 Å, against 3.67 in the perfect film"}, "from_the_chosen_site_Å": 2.92, "film's_change": {"furthest_move": "Zn by 1.05 Å", "move_over_0.5_Å": "1 Zn, 4 O and 3 In", "bonds_broken": "3 In–O and 2 Zn–O", "bonds_made": "2 In–O and 1 Zn–O"}, "atoms_within_3.5_Å_xyz": "H 0.00 0.00 0.00; Zn 1.38 1.06 0.03; In -1.93 -0.10 -0.24; O 0.40 0.32 -2.42; O -1.61 1.01 1.70; O 1.75 1.18 1.91; In -0.52 2.26 -2.01; O 1.08 2.90 -0.74; O -2.31 1.35 -1.72; In 0.03 -1.87 -2.58; O -2.47 -1.83 0.93; O 3.09 0.70 -0.86; O -2.25 -1.54 -1.83; Zn -1.48 -0.57 2.88; O -0.19 -2.06 2.79", "H's_wavenumbers_cm⁻¹": [1302, 791, 645], "trapped_electrons'_Kohn–Sham_level_eV": {"r²SCAN": -0.28, "HSE06": -0.83, "DD-PBE0": -1.51, "HISS": -1.31, "HSE06, relaxed": -0.92}, "formation_energy_eV": {"r²SCAN": 4.72, "HSE06": 4.41, "DD-PBE0": 4.1, "HISS": 4.49, "HSE06, relaxed": 4.36}, "of_which_the_images'_correction_in_r²SCAN_eV": 0.07, "to_add_for_a_free_energy_eV": {"note": "Those two gases can't be in equilibrium together. In H₂, water sets a far lower potential for O, which wasn't calculated."}}], "level_(+1/−1)_from_the_conduction_edge_eV": {"r²SCAN": 1.23, "HSE06": 1.07, "DD-PBE0": 0.76, "HISS": 0.78}, "that_level_with_the_lower_forms_one_hop_away_eV": {"r²SCAN": 1.26, "HSE06": 1.2, "DD-PBE0": 0.89, "HISS": 0.91, "HSE06, relaxed": 1.17}, "stable_charge_at_the_conduction_edge,_before_any_hop": {"r²SCAN": "+1", "HSE06": "+1", "DD-PBE0": "+1", "HISS": "+1"}, "those_methods_agree_on_it": true, "repeats": [{"method": "r²SCAN in VASP 6.6.1, with its usual PAW potentials (In_d, Ga_d, Zn, O and H), at 600 eV and at the same k-point and structures. Where a filled level lies within 0.5 eV of the conduction edge, the lower of a singlet and a triplet is taken. A charged cell's PBEsol start warns of BRMIX, as it begins from neutral atoms. The gases, the alignment, the gap and the edge are VASP's own, the last two from a run at Γ alone.", "cell's_gap_eV": 1.17, "formation_energy_by_charge_eV": {"+1": 2.32, "−1": 4.73}, "level_(+1/−1)_from_the_conduction_edge_eV": 1.21}], "notes": ["At charge +1, relaxing in HSE06 led to another structure, with a move of 0.6 Å, so that has no value.", "At charge 0, in r²SCAN, the highest filled level lies over the conduction edge or within 0.6 eV of it, so in a larger cell the band may take its electrons.", "At charge −1, in r²SCAN, the highest filled level lies over the conduction edge or within 0.3 eV of it, so in a larger cell the band may take its electrons."], "note_on_the_runs": "A run of rough relaxations has up to four, with the time of all and the steps of the longest.", "run_times": ["rough r²SCAN relaxations of a search, in our DFT code, 21 runs (168 atoms): 31 to 760 s each on 8 vCPUs (AMD EPYC, Intel Xeon).", "relaxations with a learned potential, and not DFT, 2 runs (168 atoms): 6 s each on one shared H100.", "rough r²SCAN relaxations of a search, in our DFT code, 52 runs (168 atoms): 88 to 2,053 s each on 4 vCPUs (AMD EPYC, AMD EPYC 9755, Intel Xeon).", "r²SCAN relaxation and single point, in our DFT code, 5 runs (168 atoms): 273 to 709 s each on 8 vCPUs (AMD EPYC, AMD EPYC 9755, Intel Xeon).", "single points in HSE06, DD-PBE0, HISS, with the search for lower states, in our DFT code, 3 runs (168 atoms): 40 to 139 s each on one H100.", "HSE06 relaxation and single point, in our DFT code, 3 runs (168 atoms): 24 to 62 s each on one H100.", "single points in HSE06, DD-PBE0, HISS, with the search for lower states, in our DFT code, 2 runs (168 atoms): 45 to 52 s each on one H200.", "HSE06 relaxation and single point, in our DFT code, 2 runs (168 atoms): 24 to 25 s each on one H200.", "r²SCAN force constants by finite differences, in our DFT code, 3 runs (168 atoms): 277 to 316 s each on 8 vCPUs (AMD EPYC, AMD EPYC 9755, Intel Xeon).", "the molecule O₂ in each method, in our DFT code (2 atoms): 43 s on one H200.", "the molecule H₂ in each method, in our DFT code (2 atoms): 44 s on one H200.", "single points in r²SCAN, HSE06, DD-PBE0, HISS, with the search for lower states, in our DFT code (168 atoms): 128 s on one H200.", "single points in HSE06, with the search for lower states, in our DFT code (168 atoms): 43 s on one H200."]}